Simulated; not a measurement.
{"formula": "BaY2In2", "space_group": "P4/mbm", "property": "orbital make-up of the electronic states", "method": {"name": "r²SCAN, with Löwdin's projections of the states", "program": "our DFT code", "known_error": "In our tests on 61 crystals, our DFT code and VASP agreed within 0.05 eV on a centre and 1 point on a share nine times in ten, but another choice of orbitals often changes a share by 10 to 60% of itself, and typically moves a centre by 0.1 eV, or by 0.3 for an early metal's d and 0.7 for a metal's p."}, "notes": ["Our DFT code projects the states on free atoms' orbitals, made orthogonal by Löwdin's method, and our own script averages over energy, so counts and shares are approximate.", "A shell's centre is the mean energy of the middle 80% of its filled states, over all its element's atoms, and its marks are the means around their 10% and 90% points. Its count includes its share of the bonds, so a formally empty shell has one too.", "Energies are from the Fermi level, and states are counted down to −17 eV. A shell may have gaps between its marks, so its centre is a mean and needn't be a level. Weight in a distant band can pull a mark far out, and the centre too.", "Densities of states are of both spins, and are converged to about 5%, except beside narrow peaks and in dips. Those at the Fermi level are averaged over about 0.1 eV, so beside a steep edge they take in its tail.", "The rest of the states lies in shells that aren't named, such as most elements' outer s, or in no orbital, as between the atoms. Most metals' empty p shells aren't projected on, so their neighbours' counts and shares take in part of that weight.", "The empty d shell of Ba is projected on for the shares, and not for the counts.", "The d shells of Ba and Y are wide enough to take in part of the neighbours' states, so their weight in the filled states and at the Fermi level can be too high.", "These states are calculated without spin–orbit coupling, which would split Ba 5p and In 5p."], "caution": "The crystal's structure or ground state is in some doubt; see the notes after the results.", "values": {"filled_shells": {"Ba 5p": {"electrons_per_atom": 5.9, "centre_eV": -14.57, "lower_mark_eV": -15.3, "upper_mark_eV": -14.1}, "Y 4d": {"electrons_per_atom": 2.1, "centre_eV": -1.61, "lower_mark_eV": -5.1, "upper_mark_eV": -0.2}, "In 5s": {"electrons_per_atom": 1.3, "centre_eV": -5.55, "lower_mark_eV": -6.6, "upper_mark_eV": -3.4}, "In 5p": {"electrons_per_atom": 2.6, "centre_eV": -1.64, "lower_mark_eV": -4.1, "upper_mark_eV": -0.6}}, "states_at_the_fermi_level_per_eV_per_atom": 0.78, "mean_states_per_eV_per_atom_in_ranges_from_the_fermi_level": {"−1.5 to 0 eV": 0.7, "−0.3 to 0 eV": 0.65, "0 to 0.3 eV": 1.01, "0 to 1.5 eV": 0.92}, "shares_at_the_fermi_level_percent": {"Y 4d": 50, "In 5p": 25, "Ba 5d": 17, "In 5s": 2, "the rest": 6}, "states_at_the_fermi_level_per_eV_per_atom_of_its_element": {"Ba 5d": 0.64, "Y 4d": 0.98, "In 5s": 0.046, "In 5p": 0.48}}, "structure": {"cell": {"a": 9.447, "c": 3.469}, "sites": [["Ba", "2a", 0, 0, 0], ["Y", "4g", 0.1253, 0.6253, 0], ["In", "4h", 0.3284, 0.8284, 0.5]], "relaxed_in": "r²SCAN", "starting_structure": "a calculated one from the Alexandria database"}, "ground_state": {"method": "r²SCAN", "program": "our DFT code", "energy_above_hull_meV_per_atom": 89, "magnetic_order": "ferromagnetic", "kind_of_order_is_decided_in_this_method": false}, "notes_on_the_results": {"notes": ["Within 1.5 eV of the Fermi level the density of states, per eV and atom and averaged over about 0.1 eV, is highest (1.08) at −0.70 eV. It stays above half of that from −2.28 to −0.53 eV, which reaches beyond those 1.5 eV. Within 1.5 eV of the Fermi level it is lowest (0.37) at −0.40 eV.", "The remaining notes are on the crystal's structure and ground state.", "The magnetic order is undecided, since a rougher run with opposed spins, which are slight within the atomic spheres, ended near or below parallel spins and wasn't followed up. DFT often gives a metal weak moments that the real one lacks, so this one's may not be real."]}, "run_times": {"this_property": ["Our DFT code, r²SCAN single point with density of states, 2 runs (10 atoms, 160 k-points, 931-point k-mesh for the density of states, spin-polarised): 77 s to 1.7 min each on 16 vCPUs (Intel Xeon).", "Of these, the runs added for the analysis of the shells (methods run: r²SCAN) used 27 vCPU-minutes.", "Of these, the runs added for the analysis of the Fermi level (methods run: r²SCAN) used 21 vCPU-minutes.", "A calculation may also rest on runs that weren't added for it."]}}